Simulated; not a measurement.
{"formula": "SiC", "space_group": "F-43m", "property": "point defect", "of": {"defect": "Al on Si's site"}, "method": {"name": "r²SCAN supercell at one k-point, searched from several starting structures in PBEsol, corrected for its size, and set against HSE06's band edges, with the energies of the states that are stable or nearly so from a larger supercell of 144 atoms", "program": "VASP 6.6.1, with our DFT code for the band edges and the permittivity, and pydefect 0.10.1 for the correction", "known_error": "Twenty-four acceptors' levels were 0.26 eV from measured ones on average, and mostly too deep; formation energies were 0.5 eV off for Schottky and Frenkel pairs, nearly all in halides, and a like calculation of neutral oxygen vacancies was 0.8 eV off; those tests had no larger supercell, with which 21 acceptors' error fell from 0.22 to 0.16 eV."}, "notes": ["Charges from +1 to −1 were calculated, in a supercell of 72 atoms whose images lie 9.7 Å apart. There, at one mean-value k-point, away from Γ, VASP relaxed six defect structures with PBEsol, and then, with r²SCAN, the best at each charge that the defect held. A relaxation stops, often at its first step in the second functional, once it is predicted to gain under 4 meV more in the first or 8 meV in the second, and that gain is counted. One that runs out of steps may have up to 50 meV left. The size correction (after Kumagai and Oba) uses a static permittivity of 9.8.", "Only the nearest neighbours are listed, so longer bonds may be left out.", "The remaining notes are on the crystal's structure and ground state.", "The gap in r²SCAN is typically 20 to 30% too narrow, by our tests."], "caution": "The crystal's structure or ground state is in some doubt; see the notes after the results.", "structure": {"cell": {"a": 4.356}, "sites": [["Si", "4a", 0, 0, 0], ["C", "4c", 0.25, 0.25, 0.25]], "relaxed_in": "r²SCAN", "starting_structure": "a measured one from the Crystallography Open Database"}, "values": {"host_band_gap_eV": 2.23, "stable_charges": [0, -1], "transition_levels": [{"charges": "0/-1", "above_valence_band_eV": 0.18, "below_conduction_band_eV": 2.05, "kind": "shallow acceptor"}], "formation_energy_with_fermi_level_at_valence_band_top_eV": {"0": 2.05, "-1": 2.23}, "formation_energy_with_fermi_level_in_mid_gap_eV": 1.12, "growth_for_these_energies": {"favours_the_defect": "most", "chemical_potentials_from_elements_at_0_K_eV": {"Al": -0.39, "Si": -0.6}, "in_equilibrium_with": ["elemental C", "solid Al₄C₃ from the Materials Project"]}}, "measured": ["Measured on SiC (3C, F-43m): defect level above the valence band 270 meV (for Al, acceptor, shallowest site).", "Measured on SiC (β, F-43m): defect level above the valence band 200 meV (for Al, acceptor).", "Measured on SiC (3C, F-43m): defect level above the valence band 270 meV, or 0.27 eV (for Al, acceptor, shallowest site).", "Measured on SiC (3C, F-43m): defect level above the valence band 257 meV (for Al, acceptor, Si site, photoluminescence).", "Measured on SiC (3C, F-43m): defect level above the valence band 0.26 eV (for Al, 300 K, acceptor)."], "ground_state": {"method": "r²SCAN", "program": "our DFT code", "energy_above_hull_meV_per_atom": 0, "magnetic_order": "none"}, "notes_on_the_results": {"notes": ["Aligned by the mean electrostatic potential, HSE06's valence-band top lies 0.50 eV below r²SCAN's, and its conduction-band bottom 0.01 eV above r²SCAN's, whose gap is 1.72 eV with the supercell's settings. Unless it is said below, a deep level stays put while those edges move, so its depth changes by that edge's shift.", "With r²SCAN, VASP also relaxed the states that are stable or nearly so in a larger supercell, of 144 atoms whose images lie 12.7 Å apart, and corrected them likewise. That changed their energies by −0.02 eV at −1. The results include those changes, while the structures and any other state's energy are the first cell's. Counting from the valence-band top, the first cell alone gave (0/−1) shallow, about 0.18 eV from the valence-band top by a hydrogen-like model.", "The level (0/−1) is shallow: no deeper state of its hole was found by a search that began in PBEsol, and a hydrogen-like model with a calculated band mass of 1.3 free-electron masses binds it by roughly 0.18 eV.", "At a charge of −1, it has 4 C at 1.98 Å, where Si had 4 C at 1.89 Å.", "The remaining notes are on the crystal's structure and ground state.", "One structure of this formula that might lie lower, SiC (space group R3m, with 98 atoms in its primitive cell), went uncalculated, so the energy above the hull may be too low."]}, "run_times": {"this_property": ["Our DFT code, r²SCAN single point (2 atoms, 432 k-points): 3 s on 4 vCPUs (AMD EPYC).", "Our DFT code, HSE06 single point with band energies (2 atoms, 432 k-points, bands at 1 k-point): 4 s on 16 vCPUs (AMD EPYC).", "Our DFT code, r²SCAN single point with band energies (2 atoms, 10×10×10 k-mesh, bands at 4 k-points): 3 s on 4 vCPUs (AMD EPYC).", "Our DFT code, r²SCAN DFPT Γ-point phonons, permittivity and Born charges with their ground state (2 atoms, 432 k-points, 432-point k-mesh for the density and further k-points of its own for the field's response): 5 s on 4 vCPUs (AMD EPYC).", "pydefect, finite-size charge corrections, 7 runs: 2 to 3 s each on 4 vCPUs, summing to 15 s.", "Its runs, timed or not, include those on the perfect crystal, and any on an element, but not those behind its hull of competing phases."]}}